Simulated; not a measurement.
{"formula": "Co2Ni5Cu", "space_group": "Immm", "property": "Bader charges", "method": {"name": "r²SCAN, with Bader's analysis of the density", "program": "our DFT code", "known_error": "In our tests on over 100 crystals, our DFT code's and VASP's mean charges of an element differed by 0.01 e in the median, and by about 0.3 e at most, in perchlorates, where our DFT code's match a calculation with all the electrons."}, "notes": ["A Bader charge is not an oxidation state: in a salt it's usually smaller, and in an alloy it also counts how the atoms share the space.", "Our own script averages the atoms' charges, and gives any maximum of the density on a bond between two like atoms of a non-metal or metalloid to those atoms.", "Electrons between the atoms, as in an electride, count as an atom's unless the density has a maximum there.", "The remaining notes are on the crystal's structure and ground state.", "r²SCAN puts the magnetic metals Cr, Fe and Co too low in energy beside many of their compounds, so one that has been made can seem unstable, most of all where that element is among its competing phases.", "r²SCAN can give a metal moments that are too large, or that the real one lacks, and can choose the wrong order."], "structure": {"cell": {"a": 2.428, "b": 7.699, "c": 9.272}, "sites": [["Co", "4i", 0, 0, 0.2549], ["Ni", "2a", 0, 0, 0], ["Ni", "8l", 0, 0.2667, 0.3708], ["Cu", "2d", 0.5, 0, 0.5]], "relaxed_in": "r²SCAN", "starting_structure": "a calculated one from the Alexandria database"}, "values": {"mean_charges_e": {"Co": 0.14, "Ni": -0.06, "Cu": 0.0}, "mean_basin_volumes_Å3": {"Co": 10.6, "Ni": 10.8, "Cu": 11.4}}, "ground_state": {"method": "r²SCAN", "program": "our DFT code", "energy_above_hull_meV_per_atom": 109, "magnetic_order": "ferromagnetic"}, "run_times": {"this_property": ["Our DFT code, r²SCAN single point with Bader charges (8 atoms, 1,029 k-points, spin-polarised): 58 s on 16 vCPUs (Intel Xeon)."]}}